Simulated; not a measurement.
{"formula": "YAuSnTe3", "space_group": "Pnma", "property": "electric field gradients and quadrupole couplings", "method": {"name": "r²SCAN+rVV10", "program": "dft", "known_error": "These runs use's own PAW data, which differ from the ground state's."}, "notes": ["The gradients are for atoms at rest. Vzz is the tensor's principal value of largest size. A coupling is the size of eQVzz/h, for the isotope's tabulated quadrupole moment Q (Stone, IAEA, INDC(NDS)-0833, 2021). A site's number counts its element's sites in the structure's order.", "Spin–orbit coupling is left out, which can move the gradients at and beside Au, Sn and Te. In our tests it moved some heavy elements' by next to nothing, and Bi's in Bi₂Se₃ by over half.", "The remaining notes are on the crystal's structure and ground state.", "Without spin–orbit coupling, a narrow gap in r²SCAN+rVV10 of a compound of Sb, Te, Hg or Tl can be too wide as well as too narrow.", "With spin–orbit coupling a gap in r²SCAN+rVV10 is usually too narrow, so it needn't be nearer the real one than the gap without."], "caution": "The crystal's structure or ground state is in some doubt; see the notes after the results.", "values": {"sites": {"Y": {"Vzz_1e21_V_per_m2": 2.39, "asymmetry": 0.33}, "Au": {"Vzz_1e21_V_per_m2": 20.3, "asymmetry": 0.58, "Vzz_axis": "at 81° to its shortest bond (to Te)", "isotope": "197Au", "quadrupole_coupling_size_MHz": 268, "highest_NQR_line_MHz": 141}, "Sn": {"Vzz_1e21_V_per_m2": -4.78, "asymmetry": 0.8}, "Te1": {"Vzz_1e21_V_per_m2": 14.2, "asymmetry": 0.13}, "Te2": {"Vzz_1e21_V_per_m2": -26.4, "asymmetry": 0.36}, "Te3": {"Vzz_1e21_V_per_m2": 35.2, "asymmetry": 0.12}}}, "structure": {"cell": {"a": 11.193, "b": 4.333, "c": 14.592}, "sites": [["Y", "4c", 0.0304, 0.25, 0.2367], ["Au", "4c", 0.2619, 0.25, 0.7311], ["Sn", "4c", 0.309, 0.25, -0.0014], ["Te", "4c", 0.0439, 0.25, 0.6115], ["Te", "4c", 0.2742, 0.25, 0.3469], ["Te", "4c", 0.4211, 0.25, 0.5952]], "relaxed_in": "r²SCAN+rVV10", "starting_structure": "a calculated one from the Open Quantum Materials Database"}, "ground_state": {"method": "r²SCAN+rVV10", "program": "dft", "energy_above_hull_meV_per_atom": 61, "magnetic_order": "none"}, "notes_on_the_results": {"notes": ["By Löwdin's projections in the DFT code, Au's d orbitals hold 9.73 electrons, and dxy + dx²−y² − (dxz + dyz)/2 − dz² is −0.02, with z along the axis of Vzz. These counts move charge from anions to cations, so they compare only between sites with like neighbours, and to about 0.03 electron. A positive imbalance makes Vzz more positive, but uneven p orbitals, which aren't counted, often outweigh it.", "The gradient at Au is less sure than the known error says. Those of linear gold(I) were 11 to 38% too small, and those of square-planar gold(III) up to 1.9 mm/s off, most of all where the measured one is near zero.", "The remaining notes are on the crystal's structure and ground state.", "The crystal's relaxation moved far from the starting structure.", "The ground state's band edges weren't searched for again with spin–orbit coupling, so its gap with that may be too wide."]}, "run_times": {"this_property": ["r²SCAN+rVV10 single point with electric field gradients (24 atoms, 60 k-points): 72 s on 4 vCPUs (Intel Xeon).", "r²SCAN+rVV10 single point (24 atoms, 60 k-points): 47 s on 16 vCPUs (Intel Xeon).", "Together these used 17 vCPU-minutes."]}}